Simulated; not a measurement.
{"material": "amorphous SiO₂/largely crystalline HfO₂ with an oxide layer of 50% B and 50% Ra", "family": "dipole layers between amorphous silica and largely crystalline hafnia", "design": {"dopant": "Ra", "codopant": "B", "share": 50}, "added_cations_1e14_per_cm2": {"B": 3.63, "Ra": 3.63}, "method": "Learned potentials made this structure. NEP89 quenched the two films, and PET-MAD relaxed them, and then, with every mass set to 25 u, melted the middle of the stack at 5000 K, held it at 3200 K for 4.5 ps, cooled it to 1400 K in 9 ps and then to 100 K, and relaxed it. r²SCAN at 500 eV (PAW, Γ point, dipole correction) then relaxed it for up to 12 steps, towards 0.12 eV/Å. Atoms tagged 0 stayed where the potentials put them, and those tagged 2 moved as one body. The undoped stacks' and crystalline oxides' values were calculated beforehand in the DFT code, with the same PAW files. A threshold shift is the vacuum step of a blank, which is the same stack with a layer of HfO₂, less this stack's.", "check_against_measurements": "This method missed its check: for six elements, differences between mean shifts were 0.32 V off, where 0.25 was allowed and predicting no change gives 0.44. That supports a large change's direction, and not its size. The other quantities are unchecked. No measured shift was compared for B. No measured shift was compared for Ra.", "limits": "There is no silicon channel, gate metal or fixed charge, and the layer was put at the interface by hand. The potentials have no explicit long-range electrostatics. PET-MAD's energies favour large dipoles more than r²SCAN's do, so it probably exaggerates differences between layers. The slab's free faces can set its gap. The melt's height is fixed by an assumed volume for each oxide, which the added thickness mostly repeats.", "note": "This is one small glass. Its step scatters from glass to glass by 0.6 to 1.2 V, depending on the layer, so only the mean of many is a prediction. A state's shares are as the DFT code divides it among the atoms, and another division would give other shares.", "zero_of_the_shifts": "The blank only adds HfO₂ to HfO₂, which should shift nothing, yet its vacuum step lies 0.26 ± 0.05 V from that of the stack with no layer, for an unknown cause. So the zero of these shifts is unsure by about that much, and those from the blank were mostly more negative than the measured ones.", "threshold_shift_of_all_cells_V": {"mean": -0.933, "standard_error": 0.08, "cells": 128, "mean_from_the_stack_with_no_layer": -0.669}, "r2SCAN": {"vacuum_step_hafnia_less_silica_eV": -1.546, "slab_gap_eV": 4.016, "highest_filled_state_shares": {"Si": 0.0, "O": 0.93, "Hf": 0.05, "Ra": 0.02, "B": 0.0}, "lowest_empty_state_shares": {"Si": 0.0, "O": 0.49, "Hf": 0.37, "Ra": 0.13, "B": 0.01}, "threshold_shift_V": -0.759, "largest_force_left_eV_per_angstrom": 0.094, "dopants": {"B": {"effective_coordination_number": 2.93, "oxygen_bond_angstrom": 1.369, "share_of_its_oxygens_on_Si": 0.83, "share_of_its_oxygens_on_Hf": 0.0}, "Ra": {"effective_coordination_number": 5.86, "oxygen_bond_angstrom": 2.804, "share_of_its_oxygens_on_Si": 0.43, "share_of_its_oxygens_on_Hf": 0.52}}, "Si_O_Si_bridges": 41, "oxygens_on_one_Si": 14, "O_O_bonds": 0}, "structure_from_the_learned_potentials": {"cell_angstrom": [10.5, 10.5, 29.0], "elements": "Si O Si Si Si O O Si O O Si O O O O O Si O Si O O O O Si O Si Si O O O O Si O O O Si Si Si O O O Si Si Si Si O Si O O O O O O Si O O Si O O O O O O O O O Si O O Si O O Hf Hf O O O O Hf O Hf O O O O O O O Hf O O O O Hf Hf O O O Hf Hf O O Hf Hf O O O Hf O O O O O O O Hf Hf O Hf O O O O O O O O Hf O Hf O Hf Hf O O Hf O Hf O Hf O Hf Hf O O O O Ra O Ra O O O B O Ra Ra O B B B O", "tags": "000101000001100001110101011000110100001110110110101011000011010011101011212221211122111211212222122122212211221122212211112211121211211221221111111111111111111111", "positions_angstrom": [[4.517, 4.554, 5.994], [3.075, 4.313, 6.687], [4.161, 9.939, 6.011], [6.6, 6.427, 10.63], [8.043, 7.101, 6.076], [4.233, 0.76, 10.03], [4.951, 3.144, 5.337], [3.866, 0.668, 8.492], [1.1, 3.578, 8.354], [8.564, 9.489, 8.442], [5.426, 1.963, 6.354], [8.34, 10.252, 10.952], [9.659, 1.293, 12.693], [9.339, 2.092, 8.082], [1.422, 2.11, 6.246], [8.844, 5.83, 5.48], [1.598, 0.598, 6.827], [5.557, 6.546, 11.856], [3.952, 0.321, 11.531], [7.34, 7.852, 10.372], [9.036, 8.365, 6.138], [0.101, 3.83, 16.61], [6.899, 2.22, 6.92], [8.707, 5.751, 13.521], [2.257, 0.732, 8.306], [2.186, 2.536, 12.782], [8.512, 8.933, 9.982], [7.51, 6.721, 7.574], [4.508, 1.939, 7.708], [8.569, 0.456, 6.185], [1.817, 3.442, 11.495], [0.072, 7.236, 11.495], [5.689, 4.797, 7.1], [7.848, 3.892, 16.484], [2.621, 10.382, 5.791], [6.006, 6.187, 7.873], [9.541, 4.578, 6.195], [8.461, 1.982, 6.701], [1.289, 8.096, 12.055], [5.63, 6.104, 9.401], [9.871, 8.098, 10.326], [9.264, 9.726, 6.975], [9.29, 3.939, 15.71], [2.695, 8.492, 12.725], [1.624, 3.633, 6.801], [7.666, 2.38, 11.408], [8.202, 0.958, 12.017], [5.227, 0.574, 5.539], [3.248, 3.299, 13.768], [0.638, 4.596, 5.936], [8.927, 4.342, 12.682], [5.017, 7.252, 7.152], [3.518, 9.283, 11.571], [1.944, 5.043, 11.736], [9.304, 4.631, 7.829], [4.519, 5.859, 5.003], [5.155, 7.275, 5.526], [0.322, 10.137, 7.02], [9.571, 6.907, 12.729], [5.349, 0.577, 12.258], [6.736, 7.377, 5.142], [0.754, 5.838, 10.991], [4.384, 8.617, 5.104], [4.37, 9.854, 7.65], [9.54, 5.328, 14.892], [9.655, 3.572, 10.264], [8.4, 3.84, 11.245], [8.979, 3.137, 5.679], [8.944, 7.879, 18.326], [10.008, 3.449, 8.714], [2.774, 1.138, 12.294], [7.547, 5.114, 10.724], [3.758, 2.873, 22.477], [1.988, 6.46, 19.812], [9.002, 1.462, 21.992], [3.761, 1.5, 23.951], [2.011, 3.99, 22.175], [2.132, 10.266, 18.3], [0.26, 2.876, 22.472], [8.739, 10.444, 18.217], [5.515, 1.171, 19.872], [0.052, 5.332, 19.613], [5.507, 1.462, 21.991], [3.756, 6.76, 23.922], [2.172, 2.446, 18.32], [2.139, 4.985, 18.299], [7.253, 7.806, 20.378], [2.014, 9.247, 22.163], [5.522, 6.412, 19.815], [3.82, 2.591, 20.32], [7.259, 4.321, 23.996], [2.414, 9.131, 14.124], [3.756, 4.318, 23.997], [0.262, 8.13, 22.443], [5.507, 5.468, 23.561], [9.007, 3.988, 22.18], [9.026, 2.771, 18.507], [3.765, 9.556, 23.981], [9.012, 0.206, 23.569], [0.251, 9.198, 18.334], [5.507, 3.988, 22.185], [0.261, 4.321, 23.99], [7.262, 8.127, 22.447], [3.794, 3.854, 18.729], [0.258, 6.76, 23.915], [5.504, 6.715, 21.969], [3.84, 0.046, 20.077], [9.073, 6.651, 19.909], [5.516, 9.245, 22.166], [2.011, 6.72, 21.965], [3.438, 5.535, 11.285], [5.502, 2.492, 18.227], [7.256, 1.502, 23.953], [0.263, 9.558, 23.981], [0.261, 1.502, 23.942], [9.001, 1.257, 19.882], [3.763, 8.128, 22.445], [7.256, 6.761, 23.924], [7.138, 3.752, 18.479], [3.766, 7.761, 20.18], [3.798, 5.282, 20.146], [7.253, 0.066, 20.261], [9.003, 6.717, 21.966], [7.266, 9.557, 23.987], [7.468, 5.368, 19.623], [5.42, 5.021, 18.19], [0.27, 7.819, 20.331], [2.01, 5.468, 23.554], [1.843, 7.737, 18.307], [7.256, 2.874, 22.478], [0.354, 2.584, 20.322], [7.256, 9.128, 18.839], [9.009, 5.468, 23.556], [3.757, 8.72, 16.577], [0.322, 9.41, 16.447], [5.514, 0.206, 23.57], [2.015, 1.464, 21.99], [0.505, 3.663, 18.552], [9.011, 9.245, 22.164], [2.014, 0.206, 23.567], [5.651, 10.285, 18.229], [2.07, 1.095, 19.879], [3.812, 9.028, 18.483], [5.696, 7.749, 18.337], [7.276, 6.205, 13.907], [1.864, 5.196, 13.383], [3.649, 7.171, 12.988], [7.471, 0.962, 16.088], [9.257, 2.584, 14.703], [2.758, 0.488, 15.724], [7.355, 0.487, 13.352], [0.211, 0.124, 19.883], [5.384, 0.266, 14.662], [2.868, 4.589, 14.212], [3.362, 5.191, 15.266], [5.383, 6.88, 15.512], [1.27, 7.097, 15.644], [0.937, 2.296, 13.814], [4.223, 6.404, 11.996], [10.092, 2.072, 13.716], [5.942, 0.412, 13.472], [7.166, 2.634, 20.265]]}, "structure_after_r2SCAN": {"cell_angstrom": [10.5, 10.5, 29.0], "elements": "Si O Si Si Si O O Si O O Si O O O O O Si O Si O O O O Si O Si Si O O O O Si O O O Si Si Si O O O Si Si Si Si O Si O O O O O O Si O O Si O O O O O O O O O Si O O Si O O Hf Hf O O O O Hf O Hf O O O O O O O Hf O O O O Hf Hf O O O Hf Hf O O Hf Hf O O O Hf O O O O O O O Hf Hf O Hf O O O O O O O O Hf O Hf O Hf Hf O O Hf O Hf O Hf O Hf Hf O O O O Ra O Ra O O O B O Ra Ra O B B B O", "tags": "000101000001100001110101011000110100001110110110101011000011010011101011212221211122111211212222122122212211221122212211112211121211211221221111111111111111111111", "positions_angstrom": [[4.517, 4.554, 5.994], [3.075, 4.313, 6.687], [4.161, 9.939, 6.011], [6.713, 6.521, 10.669], [8.043, 7.101, 6.076], [4.33, 0.733, 10.0], [4.951, 3.144, 5.337], [3.866, 0.668, 8.492], [1.1, 3.578, 8.354], [8.564, 9.489, 8.442], [5.426, 1.963, 6.354], [8.449, 10.4, 10.966], [9.815, 1.412, 12.748], [9.339, 2.092, 8.082], [1.422, 2.11, 6.246], [8.844, 5.83, 5.48], [1.598, 0.598, 6.827], [5.712, 6.687, 11.919], [4.141, 0.429, 11.555], [7.437, 7.952, 10.388], [9.036, 8.365, 6.138], [0.566, 3.893, 16.781], [6.899, 2.22, 6.92], [9.043, 5.795, 13.659], [2.257, 0.732, 8.306], [2.379, 2.624, 12.751], [8.605, 9.041, 10.039], [7.51, 6.721, 7.574], [4.508, 1.939, 7.708], [8.569, 0.456, 6.185], [1.99, 3.595, 11.514], [0.266, 7.408, 11.624], [5.689, 4.797, 7.1], [8.348, 3.904, 16.738], [2.621, 10.382, 5.791], [6.006, 6.187, 7.873], [9.541, 4.578, 6.195], [8.461, 1.982, 6.701], [1.527, 8.283, 12.06], [5.756, 6.134, 9.433], [9.966, 8.24, 10.478], [9.264, 9.726, 6.975], [9.737, 3.954, 15.876], [2.903, 8.625, 12.847], [1.624, 3.633, 6.801], [7.81, 2.53, 11.518], [8.353, 1.088, 12.079], [5.227, 0.574, 5.539], [3.491, 3.332, 13.716], [0.638, 4.596, 5.936], [9.242, 4.443, 12.721], [5.017, 7.252, 7.152], [3.827, 9.377, 11.742], [2.112, 5.184, 11.823], [9.304, 4.631, 7.829], [4.519, 5.859, 5.003], [5.155, 7.275, 5.526], [0.322, 10.137, 7.02], [9.862, 7.029, 12.926], [5.51, 0.85, 12.263], [6.736, 7.377, 5.142], [0.909, 5.991, 11.107], [4.384, 8.617, 5.104], [4.37, 9.854, 7.65], [9.9, 5.327, 15.008], [9.735, 3.642, 10.264], [8.569, 3.97, 11.335], [8.979, 3.137, 5.679], [9.595, 7.839, 18.588], [10.008, 3.449, 8.714], [2.89, 1.227, 12.192], [7.694, 5.242, 10.848], [4.411, 2.773, 22.711], [2.626, 6.426, 20.015], [9.654, 1.362, 22.226], [4.413, 1.401, 24.186], [2.663, 3.891, 22.409], [2.753, 10.243, 18.531], [0.912, 2.777, 22.707], [9.33, 10.442, 18.45], [6.142, 1.095, 20.103], [0.667, 5.286, 19.776], [6.159, 1.363, 22.225], [4.408, 6.661, 24.157], [2.785, 2.416, 18.518], [2.783, 4.943, 18.534], [7.886, 7.749, 20.611], [2.666, 9.148, 22.397], [6.153, 6.38, 20.027], [4.443, 2.518, 20.564], [7.911, 4.222, 24.23], [2.554, 9.255, 14.229], [4.408, 4.219, 24.232], [0.914, 8.031, 22.678], [6.159, 5.369, 23.795], [9.66, 3.888, 22.415], [9.648, 2.748, 18.737], [4.417, 9.457, 24.216], [9.664, 0.107, 23.803], [0.884, 9.167, 18.571], [6.159, 3.889, 22.42], [0.913, 4.221, 24.224], [7.914, 8.028, 22.682], [4.414, 3.808, 18.998], [0.91, 6.661, 24.149], [6.157, 6.616, 22.203], [4.472, -0.008, 20.293], [9.708, 6.595, 20.143], [6.168, 9.146, 22.4], [2.663, 6.621, 22.199], [3.584, 5.728, 11.363], [6.136, 2.445, 18.48], [7.908, 1.403, 24.187], [0.915, 9.459, 24.216], [0.913, 1.402, 24.177], [9.625, 1.208, 20.082], [4.415, 8.029, 22.679], [7.908, 6.661, 24.158], [7.768, 3.708, 18.732], [4.4, 7.702, 20.38], [4.435, 5.22, 20.407], [7.883, -0.008, 20.524], [9.655, 6.618, 22.2], [7.918, 9.458, 24.221], [8.101, 5.325, 19.851], [6.026, 4.978, 18.431], [0.926, 7.737, 20.581], [2.663, 5.369, 23.788], [2.472, 7.698, 18.51], [7.908, 2.775, 22.712], [1.008, 2.554, 20.524], [7.9, 9.099, 19.07], [9.661, 5.369, 23.79], [4.389, 8.746, 16.734], [0.87, 9.431, 16.717], [6.166, 0.107, 23.804], [2.667, 1.365, 22.224], [1.112, 3.633, 18.709], [9.663, 9.146, 22.398], [2.666, 0.107, 23.802], [6.296, 10.249, 18.461], [2.694, 1.058, 20.088], [4.428, 8.999, 18.624], [6.331, 7.708, 18.549], [7.593, 6.196, 14.053], [2.102, 5.256, 13.478], [3.825, 7.286, 13.138], [7.641, 1.019, 16.222], [9.58, 2.617, 14.858], [2.994, 0.584, 15.884], [7.498, 0.639, 13.403], [0.837, 0.081, 20.13], [5.516, 0.754, 14.699], [3.134, 4.588, 14.236], [3.668, 5.124, 15.308], [5.82, 6.585, 15.848], [1.761, 7.114, 15.751], [1.163, 2.369, 13.807], [4.379, 6.564, 12.105], [10.318, 2.16, 13.77], [6.083, 0.74, 13.51], [7.81, 2.562, 20.51]]}, "run_times": ["melt and quench of 2 cells with the learned potential PET-MAD, 64 runs (162 atoms): 3,363 to 5,382 s each on 4 vCPUs (AMD EPYC).", "r²SCAN relaxation, 128 runs (162 atoms): 277 to 1,927 s each on 16 vCPUs (AMD EPYC, Intel Xeon).", "HSE06 single point, 4 runs (162 atoms): 402 to 919 s each on 16 vCPUs (AMD EPYC, Intel Xeon)."]}